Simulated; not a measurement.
{"series": "Interstitial Cu at the perfect screw dislocation (glide set) in diamond-cubic elements", "what_changes": "the host", "about": "These values are gathered from the members' own records, and the series may have further members that aren't given here. A pair of members is compared in the methods that have both. The methods disagree on it if two put it in opposite orders, each by more than any stated margin, and it's otherwise too close to tell if one is within that margin. Signs are counted likewise. A percentage is null where the mean size is within the margin. Agreement between methods doesn't show that they're right.", "quantities": [{"quantity": "the binding energy at the best place found, with the Fermi level at mid-gap unless a note says otherwise, in eV (positive for attraction)", "methods_and_checks": ["Plane-wave PAW DFT, on periodic arrays of dislocations 1 to 4 nm apart. r²SCAN relaxed the structures, and the other methods are single points. This kind of calculation missed its small check against measurements. In Si, r²SCAN binds neutral O 44% and neutral B 90% more strongly than measured, and neutral Au 53% more weakly, though measurements average over sites. A weaker check of sites, mostly against images of nitride alloys, passed with 9 of 10: in eight cases in GaN, AlN and diamond (four from one experiment) r²SCAN puts the solute on the observed side of the core, as its size alone would, and in GaN it picks the dislocation that gathers more Al, but not the one that gathers more Mg. Binding energies in other hosts, and the charge levels, are unchecked."], "members": [{"member": "Si", "note": "Its charge is +1 at the core and +1 in the perfect crystal. Its record lists doubts.", "r²SCAN": 0.54, "HSE06": 0.55, "dielectric-dependent r²SCAN hybrid": 0.53}, {"member": "Ge", "note": "Its charge is +1 at the core and +1 in the perfect crystal. Its Fermi level is 48% of the way up the gap. In r²SCAN the clean cell would itself take up charge at that Fermi level, so the neutral line isn't the true reference there. Its record lists other doubts.", "r²SCAN": 0.6, "HSE06": 0.6, "dielectric-dependent r²SCAN hybrid": 0.58}], "agreement": {"margin": 0.03, "all methods": {"on_each_member's_sign": {"agree": 2, "disagree": 0}, "on_each_pair's_order": {"agree": 1, "disagree": 0}}, "HSE06 against r²SCAN": {"on_each_member's_sign": {"agree": 2, "disagree": 0}, "on_each_pair's_order": {"agree": 1, "disagree": 0}, "mean_difference": 0.005, "mean_absolute_difference_as_percent_of_the_mean_size": 0.9, "mean_absolute_difference_in_changes_between_members_as_percent_of_their_mean_size": 16.7}, "dielectric-dependent r²SCAN hybrid against r²SCAN": {"on_each_member's_sign": {"agree": 2, "disagree": 0}, "on_each_pair's_order": {"agree": 1, "disagree": 0}, "mean_difference": -0.015, "mean_absolute_difference_as_percent_of_the_mean_size": 2.6, "mean_absolute_difference_in_changes_between_members_as_percent_of_their_mean_size": 16.7}}}]}